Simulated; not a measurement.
{"formula": "LaBS3", "space_group": "Pna2_1", "property": "Pockels effect", "method": {"name": "r²SCAN perturbation theory for χ⁽²⁾, the Raman tensors, the Born charges and the vibrations at Γ, in a clamped cell at 0 K and at low optical frequency", "program": "The DFT code, with our own scripts for combining those by Veithen, Gonze and Ghosez's formula", "known_error": "In our tests on ten bulk crystals with gaps over 1.5 eV in r²SCAN, a main entry was typically 16% from the measured one and 0.6 to 1.3 times it, but three or four times off against films of AlN and GaN, and other entries were rougher."}, "notes": ["r is in Voigt's notation, with x, y and z along a, b and c. Symmetry gives the entries that aren't listed, and all change sign in the inverted crystal.", "Each largest value is over all polarisations of the light and directions of the field. The field's sense, which isn't given, is the one that makes r positive, and its parts' signs follow that.", "A field E changes the refractive index n by −n³rE/2.", "The remaining notes are on the crystal's structure and ground state.", "The gap in r²SCAN is typically 20 to 30% too narrow, by our tests."], "structure": {"cell": {"a": 7.805, "b": 6.04, "c": 9.033}, "sites": [["La", "4a", 0.1138, 0.0738, 0], ["B", "4a", 0.1479, 0.5939, 0.1719], ["S", "4a", 0.0052, 0.5896, 0.0149], ["S", "4a", 0.1719, 0.8347, 0.2917], ["S", "4a", 0.2034, 0.8659, 0.7037]], "relaxed_in": "r²SCAN", "starting_structure": "a guess, made by putting other elements into another crystal's structure, and relaxing or resizing it with learned potentials"}, "values": {"largest_r_pm_per_V": 4.66, "largest_n3r_pm_per_V": 70.1, "largest_n3r_over_the_permittivity_along_the_field_pm_per_V": 4.33, "of_the_largest_r": {"light_polarised": "at θ = 49° from z and φ = 90° from x", "field": "at θ = 79° from z and φ = 90° from x", "electrons_part_pm_per_V": 2.06, "ions_part_pm_per_V": 2.6, "clamped_permittivity_along_the_field": 17.0, "vibrations_that_give_most": [{"frequency_cm-1": 97, "part_pm_per_V": 1.59, "kinetic_energy": "56% on S and 41% on La"}, {"frequency_cm-1": 271, "part_pm_per_V": 0.41, "kinetic_energy": "94% on S"}]}, "of_the_largest_n3r_over_the_permittivity": {"light_polarised": "at θ = 65° from z and φ = 90° from x", "field": "at θ = 39° from z and φ = 90° from x", "refractive_index": 2.474, "r_pm_per_V": 4.13, "electrons_part_pm_per_V": 2.03, "ions_part_pm_per_V": 2.1, "clamped_permittivity_along_the_field": 14.4, "vibrations_that_give_most": [{"frequency_cm-1": 97, "part_pm_per_V": 0.79, "kinetic_energy": "56% on S and 41% on La"}, {"frequency_cm-1": 162, "part_pm_per_V": -0.46, "kinetic_energy": "94% on S"}]}, "r_pm_per_V": {"r42": -4.61, "r23": -3.52, "r33": 2.45, "r13": -0.07, "r51": -0.05}, "electrons_parts_pm_per_V": {"r42": -2.03, "r23": -2.0, "r33": 1.6, "r13": 0.44, "r51": 0.4}, "ions_parts_pm_per_V": {"r42": -2.58, "r23": -1.53, "r33": 0.85, "r13": -0.5, "r51": -0.46}, "refractive_indices_for_light_polarised": {"along a": 2.363, "along b": 2.477, "along c": 2.459}}, "ground_state": {"method": "r²SCAN", "program": "dft", "energy_above_hull_meV_per_atom": 0, "magnetic_order": "none"}, "notes_on_the_results": {"notes": ["The electrons' response keeps r²SCAN's own gap, which is about 2.8 eV on its k-mesh, though a mesh can miss the band edges. The cell is clamped, as above its acoustic resonances, so the part that a piezoelectric strain adds is left out.", "The product n³r is largest for about the same light and field as r."]}, "run_times": {"this_property": ["r²SCAN DFPT Raman tensors and χ⁽²⁾ with their ground state (20 atoms, 36 k-points, further k-points of its own for the field's response): 2.2 min on 16 vCPUs (AMD EPYC).", "r²SCAN DFPT Γ-point phonons, permittivity and Born charges with their ground state (20 atoms, 54 k-points, further k-points of its own for the field's response): 76 s on 16 vCPUs (AMD EPYC).", "Together these used 55 vCPU-minutes."]}}